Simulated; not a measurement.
{"property": "adsorption energy", "adsorbate": "InMe3", "adsorbate_name": "trimethylindium", "adsorbate_formula": "C3H9In", "surface": "bare tetragonal SrTiO₃(001), SrO-ended", "series": ["Adsorption of the compounds MMe3 on bare tetragonal SrTiO₃(001), SrO-ended, changing the central atom M", "Adsorption of InMe3 on bare TiO₂ and SrTiO₃, changing the form and face"], "definition": "The energy of the slab with one adsorbate, less those of the relaxed clean slab and the free adsorbate, so that a negative one means binding. It has no zero-point, thermal or spin–orbit term.", "method": "Plane-wave PAW DFT, with a dipole correction and Gaussian smearing of 0.01 eV, extrapolated to none. r²SCAN+rVV10 relaxed the slabs at a cutoff of 570 eV with a shifted 2×2 mesh. rev-vdW-DF2, RPBE-D3, HSE06-D3 and ωB97M-V are self-consistent single points on those structures, at 510 eV (570 for ωB97M-V). D3 is the dftd3 library's, with zero damping for RPBE and Becke–Johnson damping for HSE06. The free adsorbate is in a box, at Γ, relaxed from a conformer that the learned potential OrbMol chose. The DFT code's cutoffs are the middle of a smooth edge, and its single points have its search for lower electronic states. The slab's runs have no spin, and that with the adsorbate was tested for a magnetic state.", "slab": "The slab was cut from the bulk crystal, with 5 planes, of which the lowest 2 are held. Its back is bare and relaxed. Its cell has 24 Sr, 56 O and 16 Ti, and one adsorbate on one side, which is 0.83 per nm².", "search": "The learned potential PET-MAD with D3 and another learned potential proposed poses from 240 starts and 48 further moves. DFT took a few steps in 9 trials, and went on to relax 3. The search was for the whole molecule, and didn't look for its reactions, whose products may lie much lower. Starts were put in contact, so a barrier may lie between the gas and a structure here.", "known_errors": "Against 25 measured energies of small molecules on bare MgO, TiO₂ and ZnO, r²SCAN+rVV10 passed our check. It missed them by 0.12 eV on average (20% of their mean), always binding too strongly, and changes between like cases by 0.08 eV (23%). The other methods' errors in the energies were 9% in rev-vdW-DF2, 17% in RPBE-D3, 24% in HSE06-D3 and 19% in ωB97M-V. None of those adsorbates had In, so this case counts as unchecked. In 76 adsorptions of molecules on silicon and, less often, its oxide and nitride, mostly weak ones, the mean differences from our values corrected to CCSD(T) were 8% (0.05 eV) for r²SCAN+rVV10, 10% for rev-vdW-DF2, 12% for ωB97M-V, 15% for RPBE-D3 and 17% for HSE06-D3. In 70 random cases, two searches that were at least as thorough as this one differed by over 0.05 eV in five (by up to 1.2 eV, or about 50%), and in a sixth only one of them found a minimum with the molecule whole. So a lower structure is missed in a few per cent or more. In 25 cases, 1.3 to 2 times the area moved the energy by 0.02 eV on average (1%), and 0.19 at most. In 27 cases on nine crystalline faces, a slab half as thick again moved it by 0.01 eV on average (1%) and 0.08 at most, but on rutile TiO₂(110) the thickness moved it by up to 0.3 eV (12%).", "notes": ["This slab is the plain cut of the crystal's low-temperature form, and leaves out any reconstruction of the real face."], "adsorption_energy_eV": {"r²SCAN+rVV10": -2.21, "rev-vdW-DF2": -1.83, "RPBE-D3": -1.91, "HSE06-D3": -2.4, "ωB97M-V": -2.22}, "agreement": "The 5 functionals agree on the sign. They span 0.57 eV, or 26% of r²SCAN+rVV10's value.", "log10_of_the_desorption_rate_per_s": {"about": "Only an estimate, which takes the binding energy for the barrier. Its prefactor of 1e16 per second is assumed, and could be off by two or three powers of ten. Each 0.1 eV of error in the energy is about another, and r²SCAN+rVV10 mostly binds too strongly, so the true rate is probably higher, and may lie outside the range. A reaction may come first.", "150 °C": {"r²SCAN+rVV10": -10, "range_over_the_functionals": [-13, -6]}, "300 °C": {"r²SCAN+rVV10": -3, "range_over_the_functionals": [-5, 0]}}, "in_r²SCAN+rVV10": {"geometry": {"about": "A bond here is a distance within 0.4 Å of the sum of two covalent radii, or 0.3 Å with H.", "binding": "Its In is bonded to 1 O of the surface; 2 of its C are each bonded to 1 Sr of the surface.", "bonds_to_the_surface": {"adsorbate In (which had bonds to 3 C) to surface O (which had bonds to 4 Sr and 1 Ti)": {"ang": [2.14], "bond_index_ICOBI": [0.59]}, "adsorbate C (which had bonds to 3 H and 1 In) to surface Sr (which had bonds to 8 O)": {"ang": [2.92, 3.11], "bond_index_ICOBI": [0.03, 0.02]}}, "height_of_its_lowest_In_over_the_outermost_O_and_Sr_ang": 2.32, "its_most_changed_bonds_free_and_adsorbed_ang": {"In–C": [[2.169, 2.224], [2.169, 2.215], [2.169, 2.214]]}, "angles_free_and_adsorbed_deg": {"at its bonded In": [[119.3, 120.0, 120.7], [111.7, 112.0, 121.1]]}, "largest_move_in_the_slab_but_for_H_ang": {"O": 0.11}, "shortest_distance_to_its_periodic_images_ang": 5.51}, "parts_of_the_energy_eV": {"straining_the_slab": 0.2, "straining_the_adsorbate": 0.33, "between_its_periodic_images_without_the_slab": 0.0, "joining_the_two_in_those_shapes": -2.74}, "rVV10's_term_within_the_whole_eV": -0.41, "bader_charges_e": {"net_on_the_adsorbate's_atoms": -0.17, "at_its_closest_bonds_before_and_after": {"adsorbate In (which had bonds to 3 C)": [1.23, 1.32], "surface O (which had bonds to 4 Sr and 1 Ti)": [-1.39, -1.42], "adsorbate C (which had bonds to 3 H and 1 In)": [-0.38, -0.42], "surface Sr (which had bonds to 8 O)": [1.61, 1.61]}}, "dipole_of_the_free_adsorbate_debye": 0.01, "shift_of_the_vacuum_level_on_adsorption_eV": 0.7, "structure": {"about": "In Å, from the slab's nearest atom, with z along the outward normal.", "cell_ang": [[11.005, 0.0, 0.0], [0.0, 11.005, 0.0], [0.0, 0.0, 29.0]], "adsorbate": ["In -0.15 0.00 2.13", "C -2.32 0.00 2.62", "H -2.86 0.90 2.30", "H -2.37 0.00 3.71", "H -2.86 -0.90 2.30", "C 0.81 -1.94 2.64", "H 0.07 -2.75 2.63", "H 1.18 -1.89 3.67", "H 1.66 -2.22 2.01", "C 0.82 1.92 2.64", "H 1.66 2.20 2.00", "H 0.09 2.74 2.64", "H 1.20 1.87 3.67"], "nearest_atoms_of_the_slab": ["O 0.00 0.00 0.00", "O 2.85 2.77 -0.11", "O 2.86 -2.77 -0.11", "Sr -2.74 0.00 -0.26", "Sr 0.04 2.77 -0.25", "Sr 0.04 -2.77 -0.25", "O -2.71 -2.78 -0.11", "O -2.72 2.78 -0.11", "Sr 2.82 -0.01 -0.28", "O -5.50 0.00 -0.11", "O 0.03 -5.50 -0.10"]}}, "orbital_levels_from_the_vacuum_eV": {"about": "A thin slab's edges differ from a thick crystal's, and may be those of either face. An empty level within 1.2 eV of the vacuum is left out.", "r²SCAN+rVV10": {"clean_slab_over_the_whole_zone": {"highest_filled": -4.12, "lowest_empty": -1.72}, "free_adsorbate": {"highest_filled": -6.04, "lowest_empty": -1.29}, "clean_slab_on_the_mesh": {"highest_filled": -4.13, "lowest_empty": -1.39}, "with_the_adsorbate_on_the_mesh": {"highest_filled": -4.82, "lowest_empty": -2.08, "shares_of_those_on_the_adsorbate": [0.0, 0.0]}}, "HSE06": {"clean_slab_over_the_whole_zone": {"highest_filled": -4.76, "lowest_empty": -1.23}, "free_adsorbate": {"highest_filled": -6.61, "lowest_empty": -1.21}, "with_the_adsorbate_on_the_mesh": {"highest_filled": -5.48, "lowest_empty": -1.6, "shares_of_those_on_the_adsorbate": [0.0, 0.0]}}}, "runs_below": "They are those on the slab with its adsorbate, and any that ran out of memory. The references' had like inputs, and are left out with their warnings. The first steps were stopped after six on purpose, which the DFT code can call a failure.", "run_times": ["relaxations with a learned potential, and not DFT (109 atoms): 13 s on one shared H100.", "search for poses with the learned potential PET-MAD-S 1.6.0 and D3 (109 atoms): 1,188 s on 16 vCPUs (AMD EPYC).", "r²SCAN+rVV10 first steps from several poses in the DFT code, 3 runs (109 atoms): 151 to 3,283 s each on 8 vCPUs (AMD EPYC, Intel Xeon).", "r²SCAN+rVV10 relaxation, 2 runs (109 atoms): 115 to 345 s each on 8 vCPUs (AMD EPYC).", "r²SCAN+rVV10 single point, 2 runs (109 atoms): 237 to 689 s each on 16 vCPUs (AMD EPYC, Intel Xeon).", "rev-vdW-DF2 and RPBE single points (109 atoms): 198 s on 8 vCPUs (Intel Xeon).", "run in the DFT code that needed more memory, 2 runs: 1,015 to 2,826 s each on 8 vCPUs (Intel Xeon).", "HSE06 single point (109 atoms): 1,853 s on 16 vCPUs (Intel Xeon).", "ωB97M-V single point (109 atoms): 3,915 s on 16 vCPUs (Intel Xeon)."]}